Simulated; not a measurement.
{"series": "Core levels of the products of the adsorption of GeCl4 on the metals, nitrides and oxides that meet in selective deposition", "what_changes": "the surface", "about": "These values are gathered from the members' own records, and the series may have further members that aren't given here. A pair of members is compared in the methods that have both. The methods disagree on it if two put it in opposite orders, each by more than any stated margin, and it's otherwise too close to tell if one is within that margin. Signs are counted likewise. A percentage is null where the mean size is within the margin. Agreement between methods doesn't show that they're right.", "quantities": [{"quantity": "Ge 3d5/2 binding energy from the Fermi level, in eV", "methods_and_checks": ["Plane-wave PAW DFT in VASP 6.6.1, as the difference of total energies with and without a core hole, corrected on a surface for the hole's periodic images. Each functional takes the same structure, which r²SCAN+rVV10 in our DFT code relaxed, mostly from a learned potential's proposal. Each element's binding energies are tied to one measured line, so the functionals' agreement on their size shows little, and it's their changes between members that test them. The runs have a frozen core, and on our test molecules r²SCAN's 2p shifts of Al, Si, P and S were on average 6 to 7% larger than all-electron PySCF's, by up to 0.6 eV, and some metals' were off by as large a share or more. A small shift whose initial- and final-state parts nearly cancel can be off by a larger one. A member with unlike atoms of an element gives the sort that its note names. Unless the quantity names an element, that atom can be of another element from one member to the next, as the one that binds comes first. Outside metals each face has its own zero, its vacuum level, so a change of binding energy between faces includes that of their potentials, and spectra wouldn't show it as it stands. Members can differ in their site and coverage, and their own records have the known errors."], "members": [{"member": "bare Co(0001)", "note": "3d5/2 of Ge, bonded to 4 Co of the surface; its sort is unchecked against measurements", "r²SCAN": 28.43, "RPBE": 28.65, "PBEsol": 28.67}, {"member": "bare Ru(0001)", "note": "3d5/2 of Ge in ClGe, bonded to Cl, and to 3 Ru of the surface; its sort is unchecked against measurements", "r²SCAN": 28.88, "RPBE": 29.03, "PBEsol": 29.04}, {"member": "Ru(0001), with a quarter layer of O in hcp hollows (2×2)", "note": "3d5/2 of Ge in Cl2Ge, bonded to 2 Cl, and to O and Ru of the surface; its sort is unchecked against measurements", "r²SCAN": 30.07, "RPBE": 30.11, "PBEsol": 30.07}, {"member": "bare Mo(110)", "note": "3d5/2 of Ge, bonded to 4 Mo of the surface; its sort is unchecked against measurements", "r²SCAN": 27.8, "RPBE": 28.03, "PBEsol": 28.08}], "agreement": {"margin": 0.1, "all methods": {"on_each_member's_sign": {"agree": 4, "disagree": 0}, "on_each_pair's_order": {"agree": 6, "disagree": 0}}, "RPBE against r²SCAN": {"on_each_member's_sign": {"agree": 4, "disagree": 0}, "on_each_pair's_order": {"agree": 6, "disagree": 0}, "mean_difference": 0.16, "mean_absolute_difference_as_percent_of_the_mean_size": 0.6, "mean_absolute_difference_in_changes_between_members_as_percent_of_their_mean_size": 8.8}, "PBEsol against r²SCAN": {"on_each_member's_sign": {"agree": 4, "disagree": 0}, "on_each_pair's_order": {"agree": 6, "disagree": 0}, "mean_difference": 0.17, "mean_absolute_difference_as_percent_of_the_mean_size": 0.6, "mean_absolute_difference_in_changes_between_members_as_percent_of_their_mean_size": 12.7}}}, {"quantity": "shift from free GeCl4's Ge bonded to 4 Cl, in eV", "methods_and_checks": ["Plane-wave PAW DFT in VASP 6.6.1, as the difference of total energies with and without a core hole, corrected on a surface for the hole's periodic images. Each functional takes the same structure, which r²SCAN+rVV10 in our DFT code relaxed, mostly from a learned potential's proposal. Each element's binding energies are tied to one measured line, so the functionals' agreement on their size shows little, and it's their changes between members that test them. The runs have a frozen core, and on our test molecules r²SCAN's 2p shifts of Al, Si, P and S were on average 6 to 7% larger than all-electron PySCF's, by up to 0.6 eV, and some metals' were off by as large a share or more. A small shift whose initial- and final-state parts nearly cancel can be off by a larger one. A member with unlike atoms of an element gives the sort that its note names. Unless the quantity names an element, that atom can be of another element from one member to the next, as the one that binds comes first. Outside metals each face has its own zero, its vacuum level, so a change of binding energy between faces includes that of their potentials, and spectra wouldn't show it as it stands. Members can differ in their site and coverage, and their own records have the known errors."], "members": [{"member": "bare Co(0001)", "note": "3d5/2 of Ge, bonded to 4 Co of the surface; counted from free GeCl4's Ge bonded to 4 Cl; its sort is unchecked against measurements", "r²SCAN": -5.97, "RPBE": -5.79, "PBEsol": -5.48}, {"member": "bare Ru(0001)", "note": "3d5/2 of Ge in ClGe, bonded to Cl, and to 3 Ru of the surface; counted from free GeCl4's Ge bonded to 4 Cl; its sort is unchecked against measurements", "r²SCAN": -5.49, "RPBE": -5.33, "PBEsol": -5.04}, {"member": "Ru(0001), with a quarter layer of O in hcp hollows (2×2)", "note": "3d5/2 of Ge in Cl2Ge, bonded to 2 Cl, and to O and Ru of the surface; counted from free GeCl4's Ge bonded to 4 Cl; its sort is unchecked against measurements", "r²SCAN": -4.14, "RPBE": -4.09, "PBEsol": -3.88}, {"member": "bare Mo(110)", "note": "3d5/2 of Ge, bonded to 4 Mo of the surface; counted from free GeCl4's Ge bonded to 4 Cl; its sort is unchecked against measurements", "r²SCAN": -6.98, "RPBE": -6.75, "PBEsol": -6.44}, {"member": "Si(100)-(2×1), with one H on each dimer atom", "note": "3d5/2 of Ge in Cl3Ge, bonded to 3 Cl, and to Si of the surface; counted from free GeCl4's Ge bonded to 4 Cl; its sort is unchecked against measurements", "r²SCAN": -3.42, "HSE06": -3.39, "PBEsol": -3.39}, {"member": "hydroxylated monoclinic HfO₂(-111), with 2.3 terminal OH and 2.3 bridging OH per nm²", "note": "3d5/2 of Ge in Cl3Ge, bonded to 3 Cl, and to 3 O of the surface; counted from free GeCl4's Ge bonded to 4 Cl; its sort is unchecked against measurements", "r²SCAN": -2.61, "HSE06": -2.53, "PBEsol": -2.62}], "agreement": {"margin": 0.1, "all methods": {"on_each_member's_sign": {"agree": 6, "disagree": 0}, "on_each_pair's_order": {"agree": 15, "disagree": 0}}, "PBEsol against r²SCAN": {"on_each_member's_sign": {"agree": 6, "disagree": 0}, "on_each_pair's_order": {"agree": 15, "disagree": 0}, "mean_difference": 0.293, "mean_absolute_difference_as_percent_of_the_mean_size": 6.2, "mean_absolute_difference_in_changes_between_members_as_percent_of_their_mean_size": 14.0}, "RPBE against r²SCAN": {"on_each_member's_sign": {"agree": 4, "disagree": 0}, "on_each_pair's_order": {"agree": 6, "disagree": 0}, "mean_difference": 0.155, "mean_absolute_difference_as_percent_of_the_mean_size": 2.7, "mean_absolute_difference_in_changes_between_members_as_percent_of_their_mean_size": 6.2}, "HSE06 against r²SCAN": {"on_each_member's_sign": {"agree": 2, "disagree": 0}, "on_each_pair's_order": {"agree": 1, "disagree": 0}, "mean_difference": 0.055, "mean_absolute_difference_as_percent_of_the_mean_size": 1.8, "mean_absolute_difference_in_changes_between_members_as_percent_of_their_mean_size": 6.2}}}, {"quantity": "Cl 2p3/2 binding energy from the Fermi level, in eV", "methods_and_checks": ["Plane-wave PAW DFT in VASP 6.6.1, as the difference of total energies with and without a core hole, corrected on a surface for the hole's periodic images. Each functional takes the same structure, which r²SCAN+rVV10 in our DFT code relaxed, mostly from a learned potential's proposal. Each element's binding energies are tied to one measured line, so the functionals' agreement on their size shows little, and it's their changes between members that test them. The runs have a frozen core, and on our test molecules r²SCAN's 2p shifts of Al, Si, P and S were on average 6 to 7% larger than all-electron PySCF's, by up to 0.6 eV, and some metals' were off by as large a share or more. A small shift whose initial- and final-state parts nearly cancel can be off by a larger one. A member with unlike atoms of an element gives the sort that its note names. Unless the quantity names an element, that atom can be of another element from one member to the next, as the one that binds comes first. Outside metals each face has its own zero, its vacuum level, so a change of binding energy between faces includes that of their potentials, and spectra wouldn't show it as it stands. Members can differ in their site and coverage, and their own records have the known errors."], "members": [{"member": "bare Co(0001)", "note": "2p3/2 of Cl, bonded to 3 Co of the surface; its sort is unchecked against measurements", "r²SCAN": 198.63, "RPBE": 198.64, "PBEsol": 198.66}, {"member": "bare Ru(0001)", "note": "2p3/2 of Cl, bonded to 3 Ru of the surface; its sort is unchecked against measurements", "r²SCAN": 198.78, "RPBE": 198.87, "PBEsol": 198.92}, {"member": "Ru(0001), with a quarter layer of O in hcp hollows (2×2)", "note": "2p3/2 of Cl, bonded to 3 Ru of the surface; its sort is unchecked against measurements", "r²SCAN": 198.43, "RPBE": 198.52, "PBEsol": 198.59}, {"member": "bare Mo(110)", "note": "2p3/2 of Cl, bonded to 3 Mo of the surface; its sort is unchecked against measurements", "r²SCAN": 199.29, "RPBE": 199.33, "PBEsol": 199.37}], "agreement": {"margin": 0.1, "all methods": {"on_each_member's_sign": {"agree": 4, "disagree": 0}, "on_each_pair's_order": {"agree": 5, "disagree": 0, "too_close_to_tell": 1}}, "RPBE against r²SCAN": {"on_each_member's_sign": {"agree": 4, "disagree": 0}, "on_each_pair's_order": {"agree": 6, "disagree": 0}, "mean_difference": 0.0575, "mean_absolute_difference_as_percent_of_the_mean_size": 0.0, "mean_absolute_difference_in_changes_between_members_as_percent_of_their_mean_size": 10.6}, "PBEsol against r²SCAN": {"on_each_member's_sign": {"agree": 4, "disagree": 0}, "on_each_pair's_order": {"agree": 5, "disagree": 0, "too_close_to_tell": 1}, "mean_difference": 0.102, "mean_absolute_difference_as_percent_of_the_mean_size": 0.1, "mean_absolute_difference_in_changes_between_members_as_percent_of_their_mean_size": 16.5}}}, {"quantity": "shift from free GeCl4's Cl bonded to Ge, in eV", "methods_and_checks": ["Plane-wave PAW DFT in VASP 6.6.1, as the difference of total energies with and without a core hole, corrected on a surface for the hole's periodic images. Each functional takes the same structure, which r²SCAN+rVV10 in our DFT code relaxed, mostly from a learned potential's proposal. Each element's binding energies are tied to one measured line, so the functionals' agreement on their size shows little, and it's their changes between members that test them. The runs have a frozen core, and on our test molecules r²SCAN's 2p shifts of Al, Si, P and S were on average 6 to 7% larger than all-electron PySCF's, by up to 0.6 eV, and some metals' were off by as large a share or more. A small shift whose initial- and final-state parts nearly cancel can be off by a larger one. A member with unlike atoms of an element gives the sort that its note names. Unless the quantity names an element, that atom can be of another element from one member to the next, as the one that binds comes first. Outside metals each face has its own zero, its vacuum level, so a change of binding energy between faces includes that of their potentials, and spectra wouldn't show it as it stands. Members can differ in their site and coverage, and their own records have the known errors."], "members": [{"member": "bare Co(0001)", "note": "2p3/2 of Cl, bonded to 3 Co of the surface; counted from free GeCl4's Cl bonded to Ge; its sort is unchecked against measurements", "r²SCAN": -2.88, "RPBE": -2.99, "PBEsol": -2.74}, {"member": "bare Ru(0001)", "note": "2p3/2 of Cl, bonded to 3 Ru of the surface; counted from free GeCl4's Cl bonded to Ge; its sort is unchecked against measurements", "r²SCAN": -2.69, "RPBE": -2.68, "PBEsol": -2.41}, {"member": "Ru(0001), with a quarter layer of O in hcp hollows (2×2)", "note": "2p3/2 of Cl, bonded to 3 Ru of the surface; counted from free GeCl4's Cl bonded to Ge; its sort is unchecked against measurements", "r²SCAN": -2.88, "RPBE": -2.87, "PBEsol": -2.61}, {"member": "bare Mo(110)", "note": "2p3/2 of Cl, bonded to 3 Mo of the surface; counted from free GeCl4's Cl bonded to Ge; its sort is unchecked against measurements", "r²SCAN": -2.6, "RPBE": -2.63, "PBEsol": -2.4}, {"member": "Si(100)-(2×1), with one H on each dimer atom", "note": "2p3/2 of Cl, bonded to Si of the surface; counted from free GeCl4's Cl bonded to Ge; its sort is unchecked against measurements", "r²SCAN": -2.65, "HSE06": -2.7, "PBEsol": -2.69}, {"member": "hydroxylated monoclinic HfO₂(-111), with 2.3 terminal OH and 2.3 bridging OH per nm²", "note": "2p3/2 of Cl, bonded to Hf of the surface; counted from free GeCl4's Cl bonded to Ge; its sort is unchecked against measurements", "r²SCAN": -3.63, "HSE06": -3.67, "PBEsol": -3.52}], "agreement": {"margin": 0.1, "all methods": {"on_each_member's_sign": {"agree": 6, "disagree": 0}, "on_each_pair's_order": {"agree": 9, "disagree": 0, "too_close_to_tell": 6}}, "PBEsol against r²SCAN": {"on_each_member's_sign": {"agree": 6, "disagree": 0}, "on_each_pair's_order": {"agree": 9, "disagree": 0, "too_close_to_tell": 6}, "mean_difference": 0.16, "mean_absolute_difference_as_percent_of_the_mean_size": 6.0, "mean_absolute_difference_in_changes_between_members_as_percent_of_their_mean_size": 35.5}, "RPBE against r²SCAN": {"on_each_member's_sign": {"agree": 4, "disagree": 0}, "on_each_pair's_order": {"agree": 4, "disagree": 0, "too_close_to_tell": 2}, "mean_difference": -0.03, "mean_absolute_difference_as_percent_of_the_mean_size": 1.4, "mean_absolute_difference_in_changes_between_members_as_percent_of_their_mean_size": 38.8}, "HSE06 against r²SCAN": {"on_each_member's_sign": {"agree": 2, "disagree": 0}, "on_each_pair's_order": {"agree": 1, "disagree": 0}, "mean_difference": -0.045, "mean_absolute_difference_as_percent_of_the_mean_size": 1.4, "mean_absolute_difference_in_changes_between_members_as_percent_of_their_mean_size": 1.0}}}, {"quantity": "shift from the substrate's own line, of a surface atom that the species has changed, in eV", "methods_and_checks": ["Plane-wave PAW DFT in VASP 6.6.1, as the difference of total energies with and without a core hole, corrected on a surface for the hole's periodic images. Each functional takes the same structure, which r²SCAN+rVV10 in our DFT code relaxed, mostly from a learned potential's proposal. Each element's binding energies are tied to one measured line, so the functionals' agreement on their size shows little, and it's their changes between members that test them. The runs have a frozen core, and on our test molecules r²SCAN's 2p shifts of Al, Si, P and S were on average 6 to 7% larger than all-electron PySCF's, by up to 0.6 eV, and some metals' were off by as large a share or more. A small shift whose initial- and final-state parts nearly cancel can be off by a larger one. A member with unlike atoms of an element gives the sort that its note names. Unless the quantity names an element, that atom can be of another element from one member to the next, as the one that binds comes first. Outside metals each face has its own zero, its vacuum level, so a change of binding energy between faces includes that of their potentials, and spectra wouldn't show it as it stands. Members can differ in their site and coverage, and their own records have the known errors."], "members": [{"member": "bare Co(0001)", "note": "2p3/2 of surface Co bonded to 9 Co, and to Ge of the species; its own record has a doubt; its sort is unchecked against measurements", "r²SCAN": -0.06, "RPBE": -0.11, "PBEsol": -0.13}, {"member": "bare Ru(0001)", "note": "3d5/2 of surface Ru bonded to 9 Ru, and to Ge of the species; its sort is unchecked against measurements", "r²SCAN": -0.44, "RPBE": -0.42, "PBEsol": -0.41}, {"member": "Ru(0001), with a quarter layer of O in hcp hollows (2×2)", "note": "3d5/2 of surface Ru bonded to 9 Ru, and to Ge of the species; its sort is unchecked against measurements", "r²SCAN": -0.23, "RPBE": -0.23, "PBEsol": -0.23}, {"member": "bare Mo(110)", "note": "3d5/2 of surface Mo bonded to 10 Mo, and to Cl of the species; its sort is unchecked against measurements", "r²SCAN": -0.2, "RPBE": -0.21, "PBEsol": -0.2}, {"member": "Si(100)-(2×1), with one H on each dimer atom", "note": "2p3/2 of surface Si bonded to H and 2 Si, and to Cl of the species; its sort is unchecked against measurements", "r²SCAN": 1.15, "HSE06": 1.15, "PBEsol": 0.99}, {"member": "hydroxylated monoclinic HfO₂(-111), with 2.3 terminal OH and 2.3 bridging OH per nm²", "note": "4f7/2 of surface Hf bonded to 6 O, and to Cl of the species; its sort is unchecked against measurements", "r²SCAN": 0.09, "HSE06": 0.09, "PBEsol": 0.07}], "agreement": {"margin": 0.1, "all methods": {"on_each_member's_sign": {"agree": 4, "disagree": 0, "too_close_to_tell": 2}, "on_each_pair's_order": {"agree": 12, "disagree": 0, "too_close_to_tell": 3}}, "PBEsol against r²SCAN": {"on_each_member's_sign": {"agree": 4, "disagree": 0, "too_close_to_tell": 2}, "on_each_pair's_order": {"agree": 12, "disagree": 0, "too_close_to_tell": 3}, "mean_difference": -0.0367, "mean_absolute_difference_as_percent_of_the_mean_size": 12.9, "mean_absolute_difference_in_changes_between_members_as_percent_of_their_mean_size": 13.0}, "RPBE against r²SCAN": {"on_each_member's_sign": {"agree": 3, "disagree": 0, "too_close_to_tell": 1}, "on_each_pair's_order": {"agree": 4, "disagree": 0, "too_close_to_tell": 2}, "mean_difference": -0.01, "mean_absolute_difference_as_percent_of_the_mean_size": 8.6, "mean_absolute_difference_in_changes_between_members_as_percent_of_their_mean_size": 18.8}, "HSE06 against r²SCAN": {"on_each_member's_sign": {"agree": 1, "disagree": 0, "too_close_to_tell": 1}, "on_each_pair's_order": {"agree": 1, "disagree": 0}, "mean_difference": 0.0, "mean_absolute_difference_as_percent_of_the_mean_size": 0.0, "mean_absolute_difference_in_changes_between_members_as_percent_of_their_mean_size": 0.0}}}, {"quantity": "Ge 3d5/2 binding energy from the clean face's vacuum level, in eV", "methods_and_checks": ["Plane-wave PAW DFT in VASP 6.6.1, as the difference of total energies with and without a core hole, corrected on a surface for the hole's periodic images. Each functional takes the same structure, which r²SCAN+rVV10 in our DFT code relaxed, mostly from a learned potential's proposal. Each element's binding energies are tied to one measured line, so the functionals' agreement on their size shows little, and it's their changes between members that test them. The runs have a frozen core, and on our test molecules r²SCAN's 2p shifts of Al, Si, P and S were on average 6 to 7% larger than all-electron PySCF's, by up to 0.6 eV, and some metals' were off by as large a share or more. A small shift whose initial- and final-state parts nearly cancel can be off by a larger one. A member with unlike atoms of an element gives the sort that its note names. Unless the quantity names an element, that atom can be of another element from one member to the next, as the one that binds comes first. Outside metals each face has its own zero, its vacuum level, so a change of binding energy between faces includes that of their potentials, and spectra wouldn't show it as it stands. Members can differ in their site and coverage, and their own records have the known errors."], "members": [{"member": "Si(100)-(2×1), with one H on each dimer atom", "note": "3d5/2 of Ge in Cl3Ge, bonded to 3 Cl, and to Si of the surface; its sort is unchecked against measurements", "r²SCAN": 36.0, "HSE06": 36.13, "PBEsol": 35.87}, {"member": "hydroxylated monoclinic HfO₂(-111), with 2.3 terminal OH and 2.3 bridging OH per nm²", "note": "3d5/2 of Ge in Cl3Ge, bonded to 3 Cl, and to 3 O of the surface; its sort is unchecked against measurements", "r²SCAN": 36.81, "HSE06": 36.99, "PBEsol": 36.64}], "agreement": {"margin": 0.1, "all methods": {"on_each_member's_sign": {"agree": 2, "disagree": 0}, "on_each_pair's_order": {"agree": 1, "disagree": 0}}, "HSE06 against r²SCAN": {"on_each_member's_sign": {"agree": 2, "disagree": 0}, "on_each_pair's_order": {"agree": 1, "disagree": 0}, "mean_difference": 0.155, "mean_absolute_difference_as_percent_of_the_mean_size": 0.4, "mean_absolute_difference_in_changes_between_members_as_percent_of_their_mean_size": 6.2}, "PBEsol against r²SCAN": {"on_each_member's_sign": {"agree": 2, "disagree": 0}, "on_each_pair's_order": {"agree": 1, "disagree": 0}, "mean_difference": -0.15, "mean_absolute_difference_as_percent_of_the_mean_size": 0.4, "mean_absolute_difference_in_changes_between_members_as_percent_of_their_mean_size": 4.9}}}, {"quantity": "Cl 2p3/2 binding energy from the clean face's vacuum level, in eV", "methods_and_checks": ["Plane-wave PAW DFT in VASP 6.6.1, as the difference of total energies with and without a core hole, corrected on a surface for the hole's periodic images. Each functional takes the same structure, which r²SCAN+rVV10 in our DFT code relaxed, mostly from a learned potential's proposal. Each element's binding energies are tied to one measured line, so the functionals' agreement on their size shows little, and it's their changes between members that test them. The runs have a frozen core, and on our test molecules r²SCAN's 2p shifts of Al, Si, P and S were on average 6 to 7% larger than all-electron PySCF's, by up to 0.6 eV, and some metals' were off by as large a share or more. A small shift whose initial- and final-state parts nearly cancel can be off by a larger one. A member with unlike atoms of an element gives the sort that its note names. Unless the quantity names an element, that atom can be of another element from one member to the next, as the one that binds comes first. Outside metals each face has its own zero, its vacuum level, so a change of binding energy between faces includes that of their potentials, and spectra wouldn't show it as it stands. Members can differ in their site and coverage, and their own records have the known errors."], "members": [{"member": "Si(100)-(2×1), with one H on each dimer atom", "note": "2p3/2 of Cl, bonded to Si of the surface; its sort is unchecked against measurements", "r²SCAN": 203.87, "HSE06": 203.83, "PBEsol": 203.82}, {"member": "hydroxylated monoclinic HfO₂(-111), with 2.3 terminal OH and 2.3 bridging OH per nm²", "note": "2p3/2 of Cl, bonded to Hf of the surface; its sort is unchecked against measurements", "r²SCAN": 202.89, "HSE06": 202.86, "PBEsol": 202.98}], "agreement": {"margin": 0.1, "all methods": {"on_each_member's_sign": {"agree": 2, "disagree": 0}, "on_each_pair's_order": {"agree": 1, "disagree": 0}}, "HSE06 against r²SCAN": {"on_each_member's_sign": {"agree": 2, "disagree": 0}, "on_each_pair's_order": {"agree": 1, "disagree": 0}, "mean_difference": -0.035, "mean_absolute_difference_as_percent_of_the_mean_size": 0.0, "mean_absolute_difference_in_changes_between_members_as_percent_of_their_mean_size": 1.0}, "PBEsol against r²SCAN": {"on_each_member's_sign": {"agree": 2, "disagree": 0}, "on_each_pair's_order": {"agree": 1, "disagree": 0}, "mean_difference": 0.02, "mean_absolute_difference_as_percent_of_the_mean_size": 0.0, "mean_absolute_difference_in_changes_between_members_as_percent_of_their_mean_size": 14.3}}}]}